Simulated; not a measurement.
{"formula": "MgGaSn", "space_group": "I4mm", "property": "orbital make-up of the electronic states", "method": {"name": "r²SCAN, with Löwdin's projections of the states", "program": "our DFT code", "known_error": "In our tests on 61 crystals, our DFT code and VASP agreed within 0.05 eV on a centre and 1 point on a share nine times in ten, but another choice of orbitals often changes a share by 10 to 60% of itself, and typically moves a centre by 0.1 eV, or by 0.3 for an early metal's d and 0.7 for a metal's p."}, "notes": ["Our DFT code projects the states on free atoms' orbitals, made orthogonal by Löwdin's method, and our own script averages over energy, so counts and shares are approximate.", "A shell's centre is the mean energy of the middle 80% of its filled states, over all its element's atoms, and its marks are the means around their 10% and 90% points. Its count includes its share of the bonds, so a formally empty shell has one too.", "Energies are from the Fermi level, and states are counted down to −17 eV. A shell may have gaps between its marks, so its centre is a mean and needn't be a level. Weight in a distant band can pull a mark far out, and the centre too.", "Densities of states are of both spins, and are converged to about 5%, except beside narrow peaks and in dips. Those at the Fermi level are averaged over about 0.1 eV, so beside a steep edge they take in its tail.", "The rest of the states lies in shells that aren't named, such as most elements' outer s, or in no orbital, as between the atoms. Most metals' empty p shells aren't projected on, so their neighbours' counts and shares take in part of that weight.", "These states are calculated without spin–orbit coupling, which would split Sn 5p.", "The remaining notes are on the crystal's structure and ground state.", "r²SCAN puts grey tin, the reference for Sn, about 0.1 eV per atom too far below white tin, the metal (against the real difference in Mehl et al., arXiv:2010.07168). So a metal's formation energy can be about 0.1 eV too high for each Sn atom, as our fit to measured intermetallics also finds, with a wide scatter. That changes its energy above the hull only where elemental Sn is a competing phase."], "caution": "The crystal's structure or ground state is in some doubt; see the notes after the results.", "values": {"filled_shells": {"Ga 4s": {"electrons_per_atom": 1.5, "centre_eV": -5.45, "lower_mark_eV": -9.2, "upper_mark_eV": -1.3}, "Ga 4p": {"electrons_per_atom": 2.2, "centre_eV": -3.53, "lower_mark_eV": -8.5, "upper_mark_eV": -0.6}, "Sn 5s": {"electrons_per_atom": 1.6, "centre_eV": -6.75, "lower_mark_eV": -10.2, "upper_mark_eV": -1.8}, "Sn 5p": {"electrons_per_atom": 2.7, "centre_eV": -3.4, "lower_mark_eV": -8.0, "upper_mark_eV": -0.6}}, "states_at_the_fermi_level_per_eV_per_atom": 0.41, "mean_states_per_eV_per_atom_in_ranges_from_the_fermi_level": {"−1.5 to 0 eV": 0.4, "−0.3 to 0 eV": 0.4, "0 to 0.3 eV": 0.44, "0 to 1.5 eV": 0.44}, "shares_at_the_fermi_level_percent": {"Sn 5p": 34, "Ga 4p": 34, "Ga 4s": 8, "Sn 5s": 7, "the rest": 17}, "states_at_the_fermi_level_per_eV_per_atom_of_its_element": {"Ga 4s": 0.1, "Ga 4p": 0.41, "Sn 5s": 0.088, "Sn 5p": 0.42}}, "structure": {"cell": {"a": 3.278, "c": 12.139}, "sites": [["Mg", "2a", 0, 0, 0], ["Ga", "2a", 0, 0, 0.3507], ["Sn", "2a", 0, 0, 0.6826]], "relaxed_in": "r²SCAN", "starting_structure": "a calculated one from the Alexandria database"}, "ground_state": {"method": "r²SCAN", "program": "our DFT code", "energy_above_hull_meV_per_atom": 182, "magnetic_order": "none"}, "notes_on_the_results": {"notes": ["Within 1.5 eV of the Fermi level the density of states, per eV and atom and averaged over about 0.1 eV, is highest (0.52) at +1.30 eV. Within 1.5 eV of the Fermi level it is lowest (0.33) at −1.45 eV.", "The remaining notes are on the crystal's structure and ground state.", "Another structure of this formula, one built by analogy with a form of CaGaSn, in space group P6_3/mmc, lies 74 meV per atom below the crystal."]}, "run_times": {"this_property": ["Our DFT code, r²SCAN single point with density of states (3 atoms, 11×11×11 k-mesh, 21×21×21 k-mesh for the density of states): 32 s on 4 vCPUs (AMD EPYC)."]}}